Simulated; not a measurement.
{"formula": "Zr2Ni6Zn", "space_group": "C2/m", "property": "electric field gradients and quadrupole couplings", "method": {"name": "r²SCAN", "program": "our DFT code", "known_error": "In our tests on 74 crystals, 83 quadrupole couplings of various elements lay typically 10% from the measured ones, and within 25% four times in five, though small ones can be far off."}, "notes": ["The gradients are for atoms at rest. Vzz is the tensor's principal value of largest size. A coupling is the size of eQVzz/h, for the isotope's tabulated quadrupole moment Q (Stone, IAEA, INDC(NDS)-0833, 2021). A site's number counts its element's sites in the structure's order."], "caution": "Some of these results are doubtful; see the notes after them.", "values": {"sites": {"Zr": {"Vzz_1e21_V_per_m2": 4.23, "asymmetry": 0.43, "isotope": "91Zr", "quadrupole_coupling_size_MHz": 18.0, "highest_NQR_line_MHz": 5.23}, "Ni1": {"Vzz_1e21_V_per_m2": -2.81, "asymmetry": 0.7, "isotope": "61Ni", "quadrupole_coupling_size_MHz": 11.0, "highest_NQR_line_MHz": 5.95}, "Ni2": {"Vzz_1e21_V_per_m2": -0.98, "asymmetry": 0.4, "isotope": "61Ni", "quadrupole_coupling_size_MHz": 3.83, "highest_NQR_line_MHz": 1.97}, "Zn": {"Vzz_1e21_V_per_m2": -4.16, "asymmetry": 0.68, "Vzz_axis": "along b", "isotope": "67Zn", "quadrupole_coupling_size_MHz": 12.3, "highest_NQR_line_MHz": 3.43}}}, "structure": {"cell": {"a": 4.739, "b": 8.129, "c": 6.296, "beta": 105.62}, "sites": [["Zr", "4i", 0.3913, 0, 0.7213], ["Ni", "4e", 0.25, 0.25, 0], ["Ni", "8j", 0.1206, 0.1692, 0.3451], ["Zn", "2a", 0, 0, 0]], "relaxed_in": "r²SCAN", "starting_structure": "a calculated one, made by putting other elements into a structure from the Materials Project or the Crystallography Open Database and relaxing it with the learned potential PET-OMat"}, "ground_state": {"method": "r²SCAN", "program": "our DFT code", "energy_above_hull_meV_per_atom": 30, "magnetic_order": "none"}, "notes_on_the_results": {"notes": ["The gradient at Ni1 and Ni2 is less sure than the known error says. In our repeats of gradients over 0.3 × 10²¹ V/m² that passed our other checks, our DFT code's and VASP's sizes differed by over a quarter at 17 of 48 sites of Ni and 12 of 44 of Ir, against 4% of all others.", "At Zr, Ni1 and Ni2, a coarser mesh of k-points may change the gradient by up to a quarter, or by 0.04 × 10²¹ V/m² where it is small."]}, "run_times": {"this_property": ["Our DFT code, r²SCAN single point with electric field gradients, 2 runs (9 atoms): 26 s (1,600 k-points) and 55 s (3,300 k-points) on 16 vCPUs (AMD EPYC)."]}}